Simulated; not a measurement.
{"formula": "Ag3CuS2", "space_group": "I4_1/amd", "property": "the band gap in LAK, TASK, mTASK or HLE17, semilocal stand-ins for a hybrid", "method": {"name": "a meta-GGA made for gaps, starting from the crystal as relaxed in r²SCAN", "program": "VASP 6.6.1", "settings": {"functional": "HLE17"}, "run_in": "HLE17", "in_general": "Each meta-GGA is self-consistent on the ground state's structure and magnetic order, without spin–orbit coupling. Against measured gaps, our mean signed errors for s–p semiconductors and for insulators over 4.5 eV were: TASK +0.1 and −0.5 eV, mTASK +0.4 and +0.5, LAK −0.2 and −2.4, HLE17 −0.3 and −1.7, and r²SCAN −0.6 and −2.5. All were low for oxides with empty d shells, and TASK averaged −0.7 in oxides and fluorides. VASP gives the levels, and our own scripts find the band edges. Any check in GPAW calls Libxc through a wrapper of our own for LAK and HLE17, and makes some of its PAW files afresh.", "caveats": ["HLE17's authors scaled its exchange and correlation empirically, partly to match semiconductors' measured band gaps, and this crystal may have been among those used."]}, "structure": {"origin_choice": 2, "cell": {"a": 8.537, "c": 12.064}, "sites": [["Ag", "8c", 0, 0, 0], ["Ag", "16g", 0.3153, 0.5653, 0.875], ["Cu", "8e", 0, 0.25, 0.2245], ["S", "16h", 0, -0.0023, 0.2131]], "relaxed_in": "r²SCAN", "starting_structure": "a measured one from the Crystallography Open Database"}, "values": {"band_gap_in_HLE17_in_eV": 0.71, "excess_of_the_least_direct_gap_over_the_band_gap_in_HLE17_in_eV": 0}, "notes_on_the_results": {"notes": ["Band gap in HLE17, by VASP, on the structure that r²SCAN gave: 0.71 eV, direct, at Γ.", "Band gap in r²SCAN itself, by our DFT code in the ground state: 0.47 eV, direct, at Γ."]}, "run_times": {"this_calculation": ["VASP, HLE17 ground state and band-edge search (24 atoms, 75 k-points): 58 min on 16 vCPUs (AMD EPYC)."]}}